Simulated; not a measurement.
{"film": "amorphous silicon oxycarbide with 9% C and no H", "guest": "Al", "charge": "0", "method": "Plane-wave PAW DFT in our DFT code, at Γ, in fixed periodic cells with one added atom of the guest. Many starts were proposed by a learned potential, and r²SCAN found every structure here, with a cutoff of 330 eV, coarse grids and a held total spin. Energies are single points at those structures, with a free spin and the program's search for lower electronic states, in r²SCAN, r²SCAN+rVV10 and PBEsol at 570 eV, and in HSE06 and DD-PBE0 at 510 eV. (The cutoffs are smooth, and the program's warnings quote their upper ends, 10% higher.) Another method may prefer another site, spin or path than r²SCAN's. DD-PBE0 is PBE0 with 1/ε∞ of exact exchange, here 0.39. A full shell with a wide gap was tested for a magnetic state only in r²SCAN. There is no spin–orbit coupling, and no thermal or zero-point term. A cell's highest filled and lowest empty Kohn–Sham levels are given where they lie at the guest, shifted for its images, which can put them outside the gap.", "cells": "The film is modelled by 5 periodic cells, with no surface, which were chosen from 12 for a low energy and a wide gap. Each was built from chosen groups, with no dangling bond, by Wooten, Winer and Weaire's bond switching on our own rough springs, at a chosen 2.3 g/cm³, so its chemistry is assumed, and a deposited film has more defects. The learned potential PET-MAD-S 1.6 then relaxed each, with or without a brief anneal, and kept whichever of 50 or more local disturbances lowered it, and r²SCAN+rVV10 relaxed it to zero stress. This record uses 3 of them.", "check_against_measurements": "This film and charge haven't been checked. In the method's main check, which it missed, singly charged ions' barriers in SiO₂ and As₂Se₃ were about a quarter too low. Six looser comparisons were from 56% too low to 31% too high, and four disputed or doubtful measurements were missed by factors of 2 to 9.", "known_errors": "Cells' barriers scatter by a median 21% of their mean. A missed chain leaves a barrier too high, and a missed site too low. Searched twice as hard from another seed, 11 barriers under 2.8 eV moved by a mean of 7% (37% at worst). Higher ones are usually too high: 11 moved by a mean of 12% (39% at worst), mostly downwards. The RPA, at r²SCAN's structures, differed from 113 full shells' barriers by a mean of 4%, and VASP's r²SCAN from 14 barriers by 1%. In cells four times as large, 9 barriers at charge +1 moved by a mean of 1.4%, and 3 other saddles weren't found again. Real films have rarer and deeper traps, and other defects, than a few small cells do.", "film_alone": {"atoms_in_a_cell": {"Si": 42, "C": 10, "O": 64}, "density_g_per_cm3": 2.38, "r²SCAN_permittivity_at_Γ_as_a_median_of_three_cells": {"static": 4.67, "optical": 2.57}, "gap_at_Γ_eV": {"r²SCAN": 5.34, "r²SCAN+rVV10": 5.29, "PBEsol": 4.69, "HSE06": 6.15, "DD-PBE0": 8.11}}, "definitions": "A cell's barrier is the highest top on the lowest chain of hops found that takes the guest from its lowest site to a site at least 10 Å away, and counts from the lowest site. The search, in r²SCAN, pulled the guest from the low sites in many directions, ran elastic bands between some of them, converged the saddles that mattered, and relaxed to both sides of each. The other methods were run only at the first site and r²SCAN's one or two highest tops, so they can miss their own highest. It's that atom's own barrier, with no field and no other defect. The charge is the whole cell's, and the barrier has no correction for its images. The film's strain energy is that of its atoms as they stand, with the guest taken away, over the untouched film. Its lasting change compares the last site with the first, each emptied and relaxed. Two of the film's atoms count as bonded up to 0.33 Å over their covalent radii's sum, unless both are Si, Ge, B or P and they share two or more N, O or C neighbours. A bond is listed as broken or made only if their distance also changes by over 0.5 Å, and a metal's contacts with metals, Si or Ge aren't listed.", "this_charge's_mean_energy_over_the_stablest_at_mid-gap_eV": {"r²SCAN": 0.51, "HSE06": 0.76}, "mean_barrier_eV": {"r²SCAN": 3.2, "r²SCAN+rVV10": 3.12, "PBEsol": 2.83, "HSE06": 3.15, "DD-PBE0": 3.33}, "methods_spread_percent_of_r²SCAN's": 16, "methods_agree_on_the_cells'_order": true, "rates": {"about": "log₁₀ of the rate a second of such a move, from each method's mean barrier, with an assumed prefactor of 10¹³ a second, no field, and the film and the charge unchanged. An error of 0.2 eV is 1.5 powers of ten at 400 °C.", "100 °C": {"r²SCAN": -30.2, "r²SCAN+rVV10": -29.1, "PBEsol": -25.2, "HSE06": -29.5, "DD-PBE0": -32.0, "r²SCAN's_slowest_and_fastest_cells": [-34.7, -24.8]}, "400 °C": {"r²SCAN": -11.0, "r²SCAN+rVV10": -10.4, "PBEsol": -8.2, "HSE06": -10.6, "DD-PBE0": -11.9, "r²SCAN's_slowest_and_fastest_cells": [-13.5, -8.0]}}, "by_cell": {"cell 1": {"search": "9 paths that a learned potential proposed, 659 pulls (173 of them drawing together atoms of the film that had lost a bond) and 13 bands met 207 sites and 68 converged saddles, in 22,811 force calls, of which the last 7,310 gained little or nothing.", "barrier_eV": {"r²SCAN": 3.53, "r²SCAN+rVV10": 3.47, "PBEsol": 3.03, "HSE06": 3.55, "DD-PBE0": 3.77}, "r²SCAN": {"lowest_site": {"film's_bonds_changed": {"broken": {"Si–O": 1}}, "neighbours_Å": "O 1.74, O 2.27, Si 2.50", "guest's_Bader_charge_e": 1.6, "cell's_moment_μB": 1.0, "guest's_Hirshfeld_moment_μB": 0.63, "highest_filled_level": {"over_the_film's_valence_edge_eV": 2.66, "share_on_the_guest": 0.56}, "lowest_empty_level": {"over_the_film's_valence_edge_eV": 4.59, "share_on_the_guest": 0.51}, "film's_strain_energy_eV": 4.17, "atoms_within_3.6_Å_of_the_guest_xyz": "O 1.37 0.78 0.73; O -0.98 1.41 -1.48; Si -1.41 -0.12 2.05; Si 2.16 0.52 2.12; O -2.20 2.43 0.49; Si -1.40 2.92 -0.83; Si -1.82 0.68 -2.74; O -2.98 -0.41 1.76; O -1.00 -1.38 3.05; O 1.11 0.43 3.38"}, "highest_top": {"distance_from_the_lowest_site_Å": 6.8, "film's_bonds_changed_since_then": {"broken": {"Si–O": 1}, "made": {"Si–O": 1}}, "neighbours_Å": "O 1.82, O 2.04", "guest's_Bader_charge_e": 1.07, "cell's_moment_μB": 1.0, "guest's_Hirshfeld_moment_μB": 0.02, "highest_filled_level": {"over_the_film's_valence_edge_eV": 3.14, "share_on_the_guest": 0.02}, "film's_strain_energy_eV": 3.39, "atoms_within_3.6_Å_of_the_guest_xyz": "O -1.45 -1.10 0.03; O -0.67 0.66 -1.81; Si 0.29 1.97 -2.23; Si -1.84 -0.78 2.26; O -0.34 -1.21 2.75; O 0.04 -3.08 0.34; Si -1.51 -2.71 0.07; O 0.49 2.94 -0.99; O 2.55 -1.86 -0.10; C -1.95 1.13 2.44; O -3.07 1.35 -0.23; O 1.53 1.17 -2.92; Si -1.55 0.10 -3.13; Si -2.60 2.22 1.08; Si 1.60 -3.22 -0.08"}, "hops": [{"top_eV": 3.21, "neighbours_at_the_top_Å": "O 2.07", "next_site_eV": 2.97, "neighbours_there_Å": "O 1.98", "guest_moves_Å": 7.5, "film's_largest_move_Å": 1.2, "lesser_sites_passed": 3}, {"top_eV": 3.47, "neighbours_at_the_top_Å": "O 2.28, O 2.38", "next_site_eV": 2.55, "neighbours_there_Å": "none (the nearest is O at 2.73)", "guest_moves_Å": 0.9, "film's_largest_move_Å": 0.6, "lesser_sites_passed": 2}, {"top_eV": 3.53, "neighbours_at_the_top_Å": "O 1.82, O 2.04", "next_site_eV": 1.89, "neighbours_there_Å": "O 1.73, O 1.89, O 1.91, Si 2.39", "guest_moves_Å": 5.6, "film's_largest_move_Å": 1.5, "lesser_sites_passed": 3}, {"top_eV": 3.18, "neighbours_at_the_top_Å": "O 1.69, O 1.80, Si 2.20", "next_site_eV": 2.55, "neighbours_there_Å": "O 1.74, O 1.96, O 2.02, Si 2.35", "guest_moves_Å": 2.0, "film's_largest_move_Å": 0.6}, {"top_eV": 3.22, "neighbours_at_the_top_Å": "O 1.72, O 1.86, O 1.93, Si 2.41", "next_site_eV": 2.15, "neighbours_there_Å": "O 1.72, O 1.73, O 1.90, Si 2.38", "guest_moves_Å": 0.3, "film's_largest_move_Å": 1.2, "lesser_sites_passed": 1}, {"top_eV": 3.21, "neighbours_at_the_top_Å": "O 1.72, O 1.84, O 2.02, Si 2.49, Si 2.70", "next_site_eV": 2.03, "neighbours_there_Å": "O 1.78, Si 2.42", "guest_moves_Å": 3.2, "film's_largest_move_Å": 1.5}], "film's_bonds_changed_at_the_end": {"broken": {"Si–O": 1}, "made": {"Si–O": 1}}, "lasting_change_in_the_film_eV": 0.0}}, "cell 2": {"search": "11 paths that a learned potential proposed, 284 pulls (39 of them drawing together atoms of the film that had lost a bond) and 15 bands met 145 sites and 48 converged saddles, in 14,645 force calls, of which the last 3,741 gained little or nothing.", "barrier_eV": {"r²SCAN": 2.8, "r²SCAN+rVV10": 2.76, "PBEsol": 2.59, "HSE06": 2.66, "DD-PBE0": 2.72}, "r²SCAN": {"lowest_site": {"film's_bonds_changed": {"broken": {"Si–C": 1, "Si–O": 2}}, "neighbours_Å": "O 1.71, O 1.73, O 1.87, C 1.98", "guest's_Bader_charge_e": 2.54, "cell's_moment_μB": 1.0, "guest's_Hirshfeld_moment_μB": 0.02, "highest_filled_level": {"over_the_film's_valence_edge_eV": 2.74, "share_on_the_guest": 0.02}, "lowest_empty_level": {"over_the_film's_valence_edge_eV": 4.49, "share_on_the_guest": 0.02}, "film's_strain_energy_eV": 10.2, "atoms_within_3.6_Å_of_the_guest_xyz": "O -1.31 -1.08 0.21; O 1.52 -0.62 0.55; O 0.03 1.43 1.20; C -0.25 0.71 -1.83; Si -1.91 1.48 -1.67; Si -0.27 -0.82 -2.84; Si 1.60 1.34 2.13; Si 2.05 -2.16 0.44; O -1.75 2.45 -0.36; Si -2.90 -0.93 0.13; O 0.71 -2.97 0.05; Si -0.81 2.83 0.84; O 2.01 2.09 -1.23; Si 0.93 1.97 -2.42; C -3.35 0.41 -1.16"}, "highest_top": {"distance_from_the_lowest_site_Å": 4.3, "film's_bonds_changed_since_then": {"made": {"Si–O": 2}}, "neighbours_Å": "O 2.31, O 2.31, O 2.40", "guest's_Bader_charge_e": 1.0, "cell's_moment_μB": 1.0, "guest's_Hirshfeld_moment_μB": 0.01, "film's_strain_energy_eV": 3.47, "atoms_within_3.6_Å_of_the_guest_xyz": "O 0.09 0.43 -2.27; O 2.03 0.92 -0.62; O 0.80 -2.01 -1.03; Si 1.41 1.39 -2.11; O -1.71 -1.95 -1.58; Si -0.60 -2.87 -0.84; O -0.91 -3.06 0.74; O 0.84 2.89 -1.96"}, "hops": [{"top_eV": 2.49, "neighbours_at_the_top_Å": "O 2.02, O 2.40", "next_site_eV": 2.17, "neighbours_there_Å": "O 1.99, O 2.00", "guest_moves_Å": 2.6, "film's_largest_move_Å": 0.8, "lesser_sites_passed": 2}, {"top_eV": 2.8, "neighbours_at_the_top_Å": "O 2.31, O 2.31, O 2.40", "next_site_eV": 2.41, "neighbours_there_Å": "O 1.96", "guest_moves_Å": 9.3, "film's_largest_move_Å": 0.2, "lesser_sites_passed": 4}], "film's_bonds_changed_at_the_end": {"made": {"Si–O": 2}}, "lasting_change_in_the_film_eV": 0.0}}, "cell 3": {"search": "12 paths that a learned potential proposed, 560 pulls (165 of them drawing together atoms of the film that had lost a bond) and 15 bands met 209 sites and 63 converged saddles, in 22,469 force calls, of which the last 7,369 gained little or nothing.", "barrier_eV": {"r²SCAN": 3.26, "r²SCAN+rVV10": 3.13, "PBEsol": 2.87, "HSE06": 3.23, "DD-PBE0": 3.49}, "r²SCAN": {"lowest_site": {"film's_bonds_changed": {"broken": {"Si–O": 5}, "made": {"Si–O": 2, "Si–Si": 1}}, "neighbours_Å": "O 1.69, O 1.70, O 1.72, O 2.06", "cell's_moment_μB": 1.0, "guest's_Hirshfeld_moment_μB": 0.01, "highest_filled_level": {"over_the_film's_valence_edge_eV": 2.47, "share_on_the_guest": 0.01}, "lowest_empty_level": {"over_the_film's_valence_edge_eV": 4.55, "share_on_the_guest": 0.01}, "film's_strain_energy_eV": 11.28, "atoms_within_3.6_Å_of_the_guest_xyz": "O 0.64 -0.13 -1.55; O 1.13 -0.59 1.13; O -1.66 -0.37 -0.20; O -0.30 1.85 0.84; O 1.72 2.06 -0.63; Si -2.40 0.27 -1.48; Si 1.28 2.51 0.85; Si 2.34 0.03 1.94; O -1.48 1.44 -2.25; Si 1.17 0.33 -2.96; O 2.19 1.68 1.86; Si -1.61 2.45 1.76"}, "highest_top": {"distance_from_the_lowest_site_Å": 8.3, "film's_bonds_changed_since_then": {"broken": {"Si–O": 3, "Si–Si": 1}, "made": {"Si–O": 6}}, "neighbours_Å": "O 1.83, O 2.46", "guest's_Bader_charge_e": 1.06, "cell's_moment_μB": 1.0, "highest_filled_level": {"over_the_film's_valence_edge_eV": 2.01, "share_on_the_guest": 0.62}, "film's_strain_energy_eV": 4.47, "atoms_within_3.6_Å_of_the_guest_xyz": "O -0.73 -1.31 -1.04; O -2.06 0.70 -1.15; O -0.38 2.03 1.52; Si 0.24 -2.58 -1.38; Si -1.76 -0.41 -2.33; O 2.28 1.46 1.41; O 1.75 -2.00 -1.62; O -0.30 -0.24 -3.16; Si 1.02 1.89 2.40; O -0.95 -2.37 2.03; O 3.03 -1.38 1.04; O 0.20 -3.54 -0.09"}, "hops": [{"top_eV": 2.75, "neighbours_at_the_top_Å": "O 1.73, O 1.73, O 1.90, O 1.93, O 1.95", "next_site_eV": 1.9, "neighbours_there_Å": "O 1.71, O 1.74, O 1.83, O 1.86", "guest_moves_Å": 0.8, "film's_largest_move_Å": 4.0, "lesser_sites_passed": 3}, {"top_eV": 3.17, "neighbours_at_the_top_Å": "O 1.66, O 2.00, Si 2.56", "next_site_eV": 1.24, "neighbours_there_Å": "O 1.72", "guest_moves_Å": 3.8, "film's_largest_move_Å": 3.3, "lesser_sites_passed": 2}, {"top_eV": 3.13, "neighbours_at_the_top_Å": "none (the nearest is O at 3.23)", "next_site_eV": 1.11, "neighbours_there_Å": "O 1.71, Si 2.46", "guest_moves_Å": 2.4, "film's_largest_move_Å": 2.9, "lesser_sites_passed": 1}, {"top_eV": 3.14, "neighbours_at_the_top_Å": "O 1.91", "next_site_eV": 1.13, "neighbours_there_Å": "O 1.71, Si 2.46", "guest_moves_Å": 1.0, "film's_largest_move_Å": 2.1}, {"top_eV": 2.95, "neighbours_at_the_top_Å": "Si 2.67", "next_site_eV": 1.2, "neighbours_there_Å": "O 1.85, O 1.94, Si 2.47", "guest_moves_Å": 2.7, "film's_largest_move_Å": 1.5}, {"top_eV": 3.26, "neighbours_at_the_top_Å": "O 1.83, O 2.46", "next_site_eV": 2.73, "neighbours_there_Å": "O 1.75, O 1.92, Si 2.55", "guest_moves_Å": 4.7, "film's_largest_move_Å": 0.5, "lesser_sites_passed": 1}], "film's_bonds_changed_at_the_end": {"broken": {"Si–O": 4, "Si–Si": 1}, "made": {"Si–O": 6}}, "lasting_change_in_the_film_eV": -0.69}}}, "doubts": ["Some of these results are doubtful; see the notes after them."], "notes_on_the_results": {"doubts": ["At the highest top in cell 2, in r²SCAN, r²SCAN+rVV10, PBEsol, HSE06 and DD-PBE0, much of the spin lies in the film, away from the guest.", "At the highest top in cell 3, in r²SCAN, r²SCAN+rVV10, PBEsol, HSE06 and DD-PBE0, much of the spin lies in the film, away from the guest."]}, "run_times": ["further relaxations at one charge, in r²SCAN at the searches' cutoff, in our DFT code, 3 runs (117 atoms): 109 to 122 s each on one H200.", "a stretch of the search for hops, in r²SCAN at the searches' cutoff, in our DFT code, 9 runs (117 atoms): 680 to 2,611 s each on one H200.", "searches for saddles and their ends with a learned potential, and not DFT, 6 runs (117 atoms): 593 to 801 s each on one shared H100.", "saddles from proposed paths, in r²SCAN at the searches' cutoff, in our DFT code, 3 runs (117 atoms): 370 to 607 s each on one H200.", "single points in r²SCAN, with the search for lower states, in our DFT code, 9 runs (116 to 117 atoms): 177 to 851 s each on 8 vCPUs (AMD EPYC, Intel Xeon).", "single points in r²SCAN, then r²SCAN+rVV10, then PBEsol, with the search for lower states, in our DFT code, 8 runs (117 atoms): 162 to 281 s each on 8 vCPUs (AMD EPYC, Intel Xeon).", "single points in HSE06, then DD-PBE0, with the search for lower states, in our DFT code, 8 runs (117 atoms): 21 to 43 s each on one H200.", "relaxations of the film with the guest taken out, in r²SCAN at the searches' cutoff, in our DFT code, 3 runs (116 atoms): 228 to 389 s each on 4 vCPUs (AMD EPYC, Intel Xeon).", "bands that could complete a lower chain, in r²SCAN at the searches' cutoff, in our DFT code (117 atoms): 55 s on one H100."]}